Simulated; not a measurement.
{"formula": "Fe4BiSb12", "space_group": "Im-3", "property": "relaxed structure and formation energy", "method": {"name": "r²SCAN", "program": "dft", "known_error": "On magnetic metals in our tests, it missed measured formation enthalpies by 0.08 eV per atom and volumes by 2% on average. Its competing phases and elements may have used any of our builds. Put on one zero, their energies agreed within 0.13 meV per atom in nine of ten, but about one magnetic run in fifty ended in another state."}, "notes": ["A learned potential took the relaxation's first steps, and DFT finished it. No distortion of lower symmetry was looked for, except any that an order of spins or orbitals brings, so the crystal may be unstable against one.", "The values with spin–orbit coupling rest on a further run, with no atom moved and the spins started along c. All the others leave it out.", "The hull is built from a list of measured and predicted phases of these elements, in the same method. Most of those were relaxed by a learned potential and then loosely by DFT, which in a few left the potential's cell as it was.", "In our tests the cohesive energies of 22 transition metals missed by 0.4 eV per atom on average, and a compound carries its elements' errors in proportion.", "Without spin–orbit coupling, which lowers free atoms of Tl, Pb, Bi and Po, the cohesive energy is too high.", "The states at the Fermi level are averaged over about 0.1 eV.", "Our list of phases has no other structure of this formula, so none was compared.", "r²SCAN puts the magnetic metals Cr, Fe and Co too low in energy beside many of their compounds, so one that has been made can seem unstable, most of all where that element is among its competing phases. In our tests, the formation energies of CoSb, Co₂P, Zr₂Co, HfCo₂, FeGe, FeSi and Cr₃Si lay about 0.1 to 0.2 eV per atom above measured ones, but those of Pt's alloys with Cr or Fe (CrPt₃, FePt, FePt₃ and Fe₃Pt) lay about as far below.", "r²SCAN can give a metal moments that are too large, or that the real one lacks, and can choose the wrong order."], "structure": {"cell": {"a": 9.286}, "sites": [["Fe", "8c", 0.25, 0.25, 0.25], ["Bi", "2a", 0, 0, 0], ["Sb", "24g", 0, 0.157, 0.3362]], "relaxed_in": "r²SCAN", "before_relaxation": {"source": "a calculated one from the Alexandria database", "space_group": "Im-3", "cell": {"a": 9.244}, "sites": [["Fe", "8c", 0.25, 0.25, 0.25], ["Bi", "2a", 0, 0, 0], ["Sb", "24g", 0, 0.1604, 0.3307]]}}, "values": {"formation_energy_eV_per_atom": 0.098, "energy_above_hull_meV_per_atom": 100, "cohesive_energy_eV_per_atom": 2.93, "band_gap_eV": 0.0, "states_at_fermi_level_per_eV_per_atom": 0.29, "unenhanced_sommerfeld_coefficient_mJ_per_K2_per_mol_of_atoms": 0.69, "density_g_per_cm3": 7.85, "volume_Å3_per_atom": 23.55, "magnetic_order": "antiferromagnetic", "kind_of_order_is_decided_in_this_method": true, "net_moment_μB_per_formula_unit": 0.0, "formation_energy_with_spin_orbit_eV_per_atom": 0.092, "band_gap_with_spin_orbit_eV": 0.0, "states_at_fermi_level_with_spin_orbit_per_eV_per_atom": 0.32, "dimensions_of_bonding": 3, "is_polar": false, "nearest_neighbours_Å": {"Fe–Sb": 2.6, "Bi–Sb": 3.45}, "neighbours": {"Fe": "6 Sb at 2.60 Å [octahedron, angles 85 to 95°]", "Bi": "12 Sb at 3.45 Å [distorted icosahedron]", "Sb": "2 Fe at 2.60 Å (126° apart), 2 Sb at 2.91 and 3.04 Å and 1 Bi at 3.45 Å"}, "lowest_mixture_of_other_formulas": [{"formula": "Sb", "share_of_atoms": 0.647}, {"formula": "Fe", "share_of_atoms": 0.235}, {"formula": "BiSb", "space_group": "R3m", "share_of_atoms": 0.118, "formation_energy_eV_per_atom": -0.015, "structure_is_from": "the Materials Project"}], "energy_above_that_mixture_meV_per_atom": 100}, "notes_on_the_results": {"notes": ["The formation energy is relative to ferromagnetic bcc Fe, rhombohedral Bi and rhombohedral Sb."]}, "run_times": {"relaxation_and_ground_state": ["The learned potential PET-OMat, first guess at the structure, which DFT may not use (17 atoms): 6 s on 4 vCPUs (AMD EPYC).", "r²SCAN single point, 5 runs (17 atoms): from 21 s (3×3×3 k-mesh, spin-polarised) to 53 s (108 k-points, spin-polarised, light settings) on 4 vCPUs (Intel Xeon), summing to 3.0 min.", "r²SCAN single point, 9 runs (spin-polarised, light settings): from 17 s (34 atoms, 54 k-points) to 46 s (17 atoms, 5×5×5 k-mesh) on 16 vCPUs (Intel Xeon), summing to 4.0 min.", "r²SCAN relaxation, 8 runs (spin-polarised): from 15 s (17 atoms, 6×6×6 k-mesh, 4 steps) to 2.3 min (17 atoms, 5×5×5 k-mesh, 8 steps) on 16 vCPUs, summing to 8.1 min.", "r²SCAN single point with band energies (34 atoms, 108 k-points, bands at 32 k-points, spin-polarised): 54 s on 16 vCPUs (AMD EPYC).", "r²SCAN single point with density of states (34 atoms, 32 k-points, 256-point k-mesh for the density of states, spin-polarised): 64 s on 16 vCPUs (Intel Xeon).", "r²SCAN+SOC single point with density of states (34 atoms, 32 k-points, 256-point k-mesh for the density of states): 6.0 min on 16 vCPUs (Intel Xeon).", "Together these used 5.5 vCPU-hours."]}}